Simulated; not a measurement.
{"title": "A matched pair for the selective deposition of Ru: Ru(dmpd)₂, with no inhibitor, on H-terminated Si and on SiO₂", "precursor": "Ru(dmpd)₂ [bis(2,4-dimethylpentadienyl)ruthenium]", "co-reactant": "H₂ [hydrogen]", "series": ["Selective deposition: Ru(dmpd)₂ [bis(2,4-dimethylpentadienyl)ruthenium], with no inhibitor, on two surfaces. The first is each member in turn, and the second is amorphous SiO₂ with 4.1 OH per nm²", "Selective deposition: each precursor, with no inhibitor, on two surfaces. The first is Si(100)-(2×1), with one H on each dimer atom, and the second is amorphous SiO₂ with 4.1 OH per nm²"], "method": "Plane-wave PAW DFT, on periodic slabs. Learned potentials quenched any glass and proposed the poses and paths, and r²SCAN+rVV10 refined the lowest, so it gives the structures, bond lengths and charges. The other functionals' energies are single points on those structures, with hybrids only where the slab has a gap. A lower pose or path may exist, and only a few sorts of first reaction were searched.", "known_errors": "Such calculations failed our test of whether they predict a measured selectivity. A kinetic rule, which we fixed beforehand, turned their energies into a call of growth on one surface, on the other, or with no selectivity. It was right for 22 of 50 published cases (44%), where always saying “no selectivity” is right for 25. Of the 25 selective cases it got 6 and had 3 backwards, and it called 9 of the other 25 selective. Where all the functionals agreed it was right for 19 of 38. On 24 further cases it got 11, as does that same guess. This tests the slabs, the energies and that rule together, and says nothing of any one energy's accuracy. The simpler comparisons of rates that are given here weren't tested themselves, and neither they nor the methods' agreement should be read as a forecast of whether or where a film grows. Each surface is one small, ideal patch, which is taken to stay as it is. A rate is that of the most reactive site that was found, however scarce, so a face with few such sites can seem as reactive as one with many. Steps, grain boundaries, dirt, later reactions, the precursor's decomposition in the gas and the growth of nuclei are left out, so a ratio of first steps' rates isn't a film's selectivity. This method's transition states missed our check against measurements: r²SCAN+rVV10 put 18 of 19, mostly of small molecules on silicon and metals, lower against the gas than experiments do, and was off by 0.38 eV on average (76% of their mean size, or 3.7 decades in a rate at 250 °C), and rev-vdW-DF2 by 0.30 eV (59%). A second check judged r²SCAN+rVV10's mean errors by pass marks that we fixed beforehand. Its measurements are mostly of small molecules, and its desorptions mostly of weakly bound ones, near 200 K. The 55 free-energy barriers to desorption from metals were 22% off, mostly too high, which passes, but is no better than guessing one value for all (rev-vdW-DF2 was 30% off, mostly too low, and misses). Without Au and Ag r²SCAN+rVV10's error is 32%, which would miss. The 31 on bare oxides and graphite were 18% off, which passes (rev-vdW-DF2 was 29% off, and misses). The 20 prefactors of desorption were 1.5 decades off, mostly too high, which only just passes, but is no better than guessing one value for all. The 16 free-energy barriers to a first reaction on metals were 26% off, mostly too low, which misses (rev-vdW-DF2 was 26% off, mostly too low, and misses). The 14 free-energy barriers to a layer's decomposition on metals were 51% off, mostly too high, which misses, and is no better than guessing one value for all (rev-vdW-DF2 was 50% off, and misses). The worst was four times too high, in a perfect layer that left its fragments no free site, and 3 more layers gave no value. The 10 chances that a precursor reacts at a collision were 4.2 decades off, too high in 8, which misses, and is no better than guessing one value for all (rev-vdW-DF2 was 4.0 decades off, too high in 8, and misses). About half of those references are our estimates from the dose that saturates a face, whereas the calculation is for its best site. The 12 chances that H₂ or CH₄ reacts at a collision with a metal were 1.6 decades off, too high in 12, which passes (rev-vdW-DF2 was 1.0 decades off, too high in 10, and passes). The 43 full layers' densities were 27% off, which misses. On metals the outcome was right for 42 of 43 molecules that react on heating, and 18 of 27 that leave whole, which misses. Another 5 of its slowest cases hadn't ended. No rate was checked for a precursor of Mo, Ru or Hf, on a native oxide, or for any precursor on a layer. Our H-terminated Si(100) is taken to keep all its H, but a dimer's loss of H₂ costs only 2.2 eV on average in r²SCAN+rVV10. So a hot face has some bare dimers, whose reactions are left out, and can outweigh those that are given. The SiO₂ slab isn't in its lowest form. The values here count from the slab as it was prepared, unless they say otherwise.", "definitions": "Energies are electronic ones, in eV, with no zero-point term. A binding energy, a top and a reaction energy count from the surface and the molecule apart, and are negative where they lie lower. A reaction's top is its highest saddle, or what stands in for one, and its products may lie higher still. Its barrier is that top above the whole molecule's bound state, as it's given. No barrier was searched between that state and the gas or a path's start, so the desorption barrier is taken as the binding's size. A reaction's values are those of the site where its path was followed, and its product may lie lower at another. A table of the fastest reaction's rates takes each method's own fastest at each temperature. A star marks what is bound to the surface, and ·H a molecule or ligand that has taken up a hydrogen.", "rates": {"about": "Rates are by transition-state theory, from each named method's energies on r²SCAN+rVV10's structures, with a value for each temperature. The spread is the range of the methods' logarithms. rev-vdW-DF2 and optB88-vdW are close kin, so their agreement shows little. Gases are ideal, with their translation, rigid rotation, symmetry number and spin. Calculated vibrations are r²SCAN+rVV10's harmonic ones, of the whole molecule and of the surface's light atoms that it engages. A small imaginary one counts as real, and any under 50 cm⁻¹ is raised to that. Every site is taken to cover 0.2 nm², to match the calculated one, to ignore its neighbours and to trap each molecule that strikes it while it's empty. Desorption follows from that by detailed balance. “At once” marks a constant over kT/h, about 10¹³ s⁻¹, where this theory fails and no spread is given. A reaction's rate is how fast an unreacted site is converted for good, if that were its only reaction. A product can fall back until its by-product leaves, or until a further step uses it up, which is assumed to take a second. Only the time that a site spends unreacted is counted, so a rate can exceed that step's. The rate includes the wait for a molecule, so it can't exceed the collisions, and methods that all reach that limit may still differ on the barrier. Tunnelling, other conformers and a weakly bound molecule's free gliding are left out, so the spread isn't the whole error. These are single steps on an ideal face, and not rates of growth.", "celsius": [150, 250, 350], "pressures_Pa": {"precursor": 10, "co-reactant": 100}}, "surfaces": {"H-terminated Si": {"is": "Si(100)-(2×1), with one H on each dimer atom", "note": "This is the flat monohydride, whereas a wafer that was last cleaned in HF is rougher and richer in H.", "slab's_band_edges_from_the_vacuum_eV": {"r²SCAN+rVV10": {"highest_filled": -5.24, "lowest_empty": -3.56}, "HSE06-D3(BJ)": {"highest_filled": -5.49, "lowest_empty": -3.37}}}, "SiO₂": {"is": "amorphous SiO₂ with 4.1 OH per nm²", "note": "This is one patch of 1.5 nm² of one glass, whose sites differ from each other and from other patches'. It has strained small rings, and hollows about 5 Å deep.", "slab's_band_edges_from_the_vacuum_eV": {"r²SCAN+rVV10": {"highest_filled": -8.15, "lowest_empty": -1.93}, "HSE06-D3(BJ)": {"highest_filled": -9.09, "lowest_empty": -1.75}}}}, "precursor_on_the_clean_surfaces": {"H-terminated Si": {"cell": "1.18 nm², 80 atoms before the gas, 2×2 k-points and 510 eV", "doubts": ["Some of these results are doubtful; see the notes after them."], "whole_molecule": {"held_by": "no bond or hydrogen bond, going by distances", "shortest_distances_Å": {"its H to the face's H": 2.23}, "binding_energy_eV": {"r²SCAN+rVV10": -0.58, "rev-vdW-DF2": -0.58, "optB88-vdW": -0.8, "HSE06-D3(BJ)": -0.72, "ωB97M-V": -0.72, "spread": "0.22 eV (38%)"}, "vibrations": "calculated", "desorption": {"log10_prefactor_per_second_at_250_C": 17.4, "log10_rate_constant_per_second": {"r²SCAN+rVV10": [11.8, 12.9, "at once"], "rev-vdW-DF2": [11.8, 12.9, "at once"], "optB88-vdW": [9.1, 10.7, 11.8], "HSE06-D3(BJ)": [10.0, 11.4, 12.4], "ωB97M-V": [10.0, 11.4, 12.4], "spread": [2.7, 2.2, null]}}}, "fastest_reaction_by_r²SCAN+rVV10_at_250_C": {"equation": "Si–H* + Ru(dmpd)₂ → Si–Ru(dmpd)* + Hdmpd, with further changes of bonds (one of its paths)", "doubts": ["Some of these results are doubtful; see the notes after them."], "sort": "exchange of its dmpd with the face's Si–H", "lengths_at_its_top_Å": {"Si–H, parting": 1.56, "H–C, forming": 2.44, "Ru–Si, forming": 3.52}, "barrier_eV": {"r²SCAN+rVV10": 1.32, "rev-vdW-DF2": 1.25, "optB88-vdW": 1.2, "HSE06-D3(BJ)": 1.44, "spread": "0.24 eV (18%)"}, "top_eV": {"r²SCAN+rVV10": 0.75, "rev-vdW-DF2": 0.67, "optB88-vdW": 0.4, "HSE06-D3(BJ)": 0.71, "spread": "0.35 eV (47%)"}, "reaction_energy_with_the_by_product_in_the_gas_eV": {"r²SCAN+rVV10": -0.08, "rev-vdW-DF2": -0.1, "optB88-vdW": -0.12, "HSE06-D3(BJ)": -0.25, "spread": "0.17 eV"}, "desorption_barrier_of_the_by_product_eV": {"r²SCAN+rVV10": 1.09, "rev-vdW-DF2": 1.04, "optB88-vdW": 1.24, "HSE06-D3(BJ)": 1.16, "spread": "0.20 eV (18%)"}, "vibrations": "calculated", "log10_prefactor_per_second_at_250_C": 13.2, "notes_on_the_results": {"doubts": ["Its saddle is very loose, or another motion's.", "Bonds other than its own changed too, and the energies include that.", "On its path the molecule comes near its periodic image, so the values include that contact.", "A path with a saddle 0.41 eV lower was passed over, for its poorer product or its other stages."]}}, "other_reactions": [{"equation": "Si–H* + Ru(dmpd)₂ → Si–Ru(dmpd)* + Hdmpd, with further changes of bonds (one of its paths)", "doubts": ["Its top is the highest structure on the lowest way through all that DFT's search calculated, and may be no true saddle."], "r²SCAN+rVV10": {"top_eV": 0.75, "reaction_energy_with_the_by_product_in_the_gas_eV": -0.04}, "notes_on_the_results": {"doubts": ["Bonds other than its own changed too, and the energies include that."]}}], "notes_on_the_results": {"doubts": ["The bound molecule comes within 2.9 Å of its periodic image, so its energy includes that contact."]}}, "SiO₂": {"cell": "1.45 nm², 101 atoms before the gas, 1×1 k-points and 540 eV", "whole_molecule": {"held_by": "no bond or hydrogen bond, going by distances", "shortest_distances_Å": {"its Ru to the face's H": 2.83}, "bader_charge_of_the_bound_molecule_e": 0.08, "binding_energy_eV": {"r²SCAN+rVV10": -1.28, "rev-vdW-DF2": -1.14, "optB88-vdW": -1.51, "HSE06-D3(BJ)": -1.37, "ωB97M-V": -1.39, "spread": "0.37 eV (29%)"}, "vibrations": "calculated", "desorption": {"log10_prefactor_per_second_at_250_C": 18.0, "log10_rate_constant_per_second": {"r²SCAN+rVV10": [4.3, 6.9, 8.7], "rev-vdW-DF2": [5.9, 8.2, 9.8], "optB88-vdW": [1.6, 4.7, 6.8], "HSE06-D3(BJ)": [3.2, 6.0, 7.9], "ωB97M-V": [2.9, 5.8, 7.8], "spread": [4.3, 3.5, 3.0]}}}, "fastest_reaction_by_r²SCAN+rVV10_at_250_C": {"equation": "O–H* + Ru(dmpd)₂ → O–Ru(dmpd)* + Hdmpd", "doubts": ["Its top is the highest structure on the lowest way through all that DFT's search calculated, and may be no true saddle.", "Some of these results are doubtful; see the notes after them."], "sort": "exchange of its dmpd with the face's O–H", "lengths_at_its_top_Å": {"O–H, parting": 1.35, "H–C, forming": 1.41, "Ru–O, forming": 3.38}, "barrier_eV": {"r²SCAN+rVV10": 0.69, "rev-vdW-DF2": 0.67, "optB88-vdW": 0.67, "HSE06-D3(BJ)": 0.81, "ωB97M-V": 0.9, "spread": "0.23 eV (33%)"}, "top_eV": {"r²SCAN+rVV10": -0.59, "rev-vdW-DF2": -0.47, "optB88-vdW": -0.84, "HSE06-D3(BJ)": -0.56, "ωB97M-V": -0.5, "spread": "0.37 eV (63%)"}, "reaction_energy_with_the_by_product_in_the_gas_eV": {"r²SCAN+rVV10": 0.94, "rev-vdW-DF2": 0.92, "optB88-vdW": 0.64, "HSE06-D3(BJ)": 0.78, "ωB97M-V": 0.88, "spread": "0.30 eV (32%)"}, "desorption_barrier_of_the_by_product_eV": {"r²SCAN+rVV10": 1.68, "rev-vdW-DF2": 1.51, "optB88-vdW": 1.65, "HSE06-D3(BJ)": 1.41, "ωB97M-V": 1.55, "spread": "0.27 eV (16%)"}, "vibrations": "calculated", "log10_prefactor_per_second_at_250_C": 12.4, "notes_on_the_results": {"doubts": ["An approximate top stands in for its transition state, so its rate is rough.", "Its rate has the by-product leave before the product takes its settled form. If the two go together, the reaction may last more readily than its rate says, by up to 1.1 decades in r²SCAN+rVV10 at 250 °C."]}}}}, "co_reactant_on_the_clean_surface": {"H-terminated Si": {"cell": "1.18 nm², 80 atoms before the gas, 2×2 k-points and 510 eV", "whole_molecule": {"held_by": "no bond or hydrogen bond, going by distances", "shortest_distances_Å": {"its H to the face's H": 2.64}, "binding_energy_eV": {"r²SCAN+rVV10": -0.04, "rev-vdW-DF2": -0.05, "optB88-vdW": -0.07, "HSE06-D3(BJ)": -0.08, "ωB97M-V": -0.08, "spread": "0.04 eV"}, "vibrations": "calculated", "desorption": {"log10_prefactor_per_second_at_250_C": 12.4, "log10_rate_constant_per_second": {"r²SCAN+rVV10": ["at once", 12.9, 12.8], "rev-vdW-DF2": [12.8, 12.8, 12.7], "optB88-vdW": [12.6, 12.6, 12.6], "HSE06-D3(BJ)": [12.5, 12.5, 12.4], "ωB97M-V": [12.5, 12.5, 12.5], "spread": [null, 0.4, 0.4]}}}, "fastest_reaction_by_r²SCAN+rVV10_at_250_C": {"equation": "H₂ → H* + H*, opening one of the face's Si–Si bonds", "sort": "scission of its H–H bond", "lengths_at_its_top_Å": {"H–H, parting": 0.88, "Si–Si, parting": 3.15, "H–Si, forming": 1.79}, "barrier_eV": {"r²SCAN+rVV10": 2.54, "rev-vdW-DF2": 2.47, "optB88-vdW": 2.51, "HSE06-D3(BJ)": 2.5, "ωB97M-V": 2.72, "spread": "0.25 eV (10%)"}, "top_eV": {"r²SCAN+rVV10": 2.5, "rev-vdW-DF2": 2.42, "optB88-vdW": 2.44, "HSE06-D3(BJ)": 2.42, "ωB97M-V": 2.64, "spread": "0.22 eV (9%)"}, "reaction_energy_eV": {"r²SCAN+rVV10": -0.21, "rev-vdW-DF2": -0.17, "optB88-vdW": -0.25, "HSE06-D3(BJ)": -0.23, "ωB97M-V": -0.33, "spread": "0.16 eV (76%)"}, "vibrations": "calculated", "log10_prefactor_per_second_at_250_C": 10.6}, "log10_rate_of_the_fastest_reaction_per_site_per_second": {"r²SCAN+rVV10": [-25.9, -20.1, -16.2], "rev-vdW-DF2": [-24.8, -19.3, -15.5], "optB88-vdW": [-25.2, -19.5, -15.7], "HSE06-D3(BJ)": [-24.8, -19.3, -15.5], "ωB97M-V": [-27.5, -21.5, -17.3], "spread": [2.7, 2.2, 1.8]}}}, "co_reactant_on_what_the_precursor_leaves_at_250_C": {"H-terminated Si": {"cell": "1.18 nm², 98 atoms before the gas, 2×2 k-points and 510 eV", "doubts": ["Some of these results are doubtful; see the notes after them."], "whole_molecule": {"held_by": "2 bonds between its H and the face's Ru", "shortest_distances_Å": {"its H to the face's Ru": 1.81}, "its_most_stretched_bond": "H–H, by 13%", "binding_energy_eV": {"r²SCAN+rVV10": -0.13, "rev-vdW-DF2": -0.07, "optB88-vdW": -0.11, "HSE06-D3(BJ)": -0.19, "spread": "0.12 eV (92%)"}, "vibrations": "calculated", "desorption": {"log10_rate_constant_per_second": {"r²SCAN+rVV10": ["at once", "at once", "at once"], "rev-vdW-DF2": ["at once", "at once", "at once"], "optB88-vdW": ["at once", "at once", "at once"], "HSE06-D3(BJ)": ["at once", "at once", "at once"]}}}, "fastest_reaction_by_r²SCAN+rVV10_at_250_C": {"equation": "RuH(dmpd)* + H₂ → RuH₂* + Hdmpd", "doubts": ["Some of these results are doubtful; see the notes after them."], "sort": "transfer of its hydrogen to the fragment's dmpd", "lengths_at_its_top_Å": {"H–H, parting": 0.76, "H–C, forming": 2.54, "Ru–H, forming": 2.31}, "barrier_eV": {"r²SCAN+rVV10": 1.07, "rev-vdW-DF2": 0.98, "optB88-vdW": 0.98, "HSE06-D3(BJ)": 1.16, "spread": "0.18 eV (17%)"}, "top_eV": {"r²SCAN+rVV10": 0.94, "rev-vdW-DF2": 0.91, "optB88-vdW": 0.86, "HSE06-D3(BJ)": 0.96, "spread": "0.10 eV (11%)"}, "reaction_energy_with_the_by_product_in_the_gas_eV": {"r²SCAN+rVV10": 1.72, "rev-vdW-DF2": 1.76, "optB88-vdW": 1.75, "HSE06-D3(BJ)": 1.59, "spread": "0.17 eV (10%)"}, "desorption_barrier_of_the_by_product_eV": {"r²SCAN+rVV10": 1.75, "rev-vdW-DF2": 1.71, "optB88-vdW": 1.79, "HSE06-D3(BJ)": 1.68, "spread": "0.11 eV (6%)"}, "vibrations": "calculated", "log10_prefactor_per_second_at_250_C": 14.8, "notes_on_the_results": {"doubts": ["A stretch of its way has no located saddle, and a higher one may lie there."]}}, "log10_rate_of_the_fastest_reaction_per_site_per_second": {"r²SCAN+rVV10": [-10.4, -6.8, -4.1], "rev-vdW-DF2": [-11.0, -7.1, -4.4], "optB88-vdW": [-10.6, -7.1, -4.4], "HSE06-D3(BJ)": [-9.1, -5.5, -3.4], "spread": [1.9, 1.6, 1.0]}, "notes_on_the_results": {"doubts": ["The face has rearranged under the bound molecule, in that 2 of its Ru–C bonds parted. The binding includes that, and no barrier to it was searched for."]}}, "SiO₂": {"cell": "1.45 nm², 119 atoms before the gas, 1×1 k-points and 540 eV", "whole_molecule": {"held_by": "2 bonds between its H and the face's Ru", "shortest_distances_Å": {"its H to the face's Ru": 1.74}, "its_most_stretched_bond": "H–H, by 15%", "bader_charge_of_the_bound_molecule_e": -0.04, "binding_energy_eV": {"r²SCAN+rVV10": -0.6, "rev-vdW-DF2": -0.51, "optB88-vdW": -0.49, "HSE06-D3(BJ)": -0.58, "ωB97M-V": -0.62, "spread": "0.13 eV (22%)"}, "vibrations": "calculated", "desorption": {"log10_prefactor_per_second_at_250_C": 15.5, "log10_rate_constant_per_second": {"r²SCAN+rVV10": [9.6, 10.7, 11.5], "rev-vdW-DF2": [10.6, 11.5, 12.2], "optB88-vdW": [10.8, 11.7, 12.3], "HSE06-D3(BJ)": [9.9, 10.9, 11.7], "ωB97M-V": [9.4, 10.6, 11.4], "spread": [1.4, 1.1, 0.9]}}}, "fastest_reaction_by_r²SCAN+rVV10_at_250_C": {"equation": "Ru(dmpd)* + H₂ → RuH* + Hdmpd", "doubts": ["Some of these results are doubtful; see the notes after them."], "sort": "transfer of its hydrogen to the fragment's dmpd", "lengths_at_its_top_Å": {"H–H, parting": 1.56, "H–C, forming": 1.7, "Ru–H, forming": 1.62}, "barrier_eV": {"r²SCAN+rVV10": 0.36, "rev-vdW-DF2": 0.4, "optB88-vdW": 0.42, "HSE06-D3(BJ)": 0.39, "ωB97M-V": 0.42, "spread": "0.06 eV (17%)"}, "top_eV": {"r²SCAN+rVV10": -0.25, "rev-vdW-DF2": -0.12, "optB88-vdW": -0.07, "HSE06-D3(BJ)": -0.18, "ωB97M-V": -0.2, "spread": "0.18 eV (72%)"}, "reaction_energy_with_the_by_product_in_the_gas_eV": {"r²SCAN+rVV10": 2.47, "rev-vdW-DF2": 2.83, "optB88-vdW": 2.83, "HSE06-D3(BJ)": 2.21, "ωB97M-V": 2.01, "spread": "0.82 eV (33%)"}, "desorption_barrier_of_the_by_product_eV": {"r²SCAN+rVV10": 2.86, "rev-vdW-DF2": 3.07, "optB88-vdW": 3.05, "HSE06-D3(BJ)": 2.59, "ωB97M-V": 2.41, "spread": "0.66 eV (23%)"}, "vibrations": "calculated", "log10_prefactor_per_second_at_250_C": 13.2, "notes_on_the_results": {"doubts": ["By r²SCAN+rVV10 at 250 °C its product mostly falls back, so its rate rests on the assumed further step, and would be higher if that is quicker.", "The total spin changes on its way, and that crossing wasn't calculated."]}}, "log10_rate_of_the_fastest_reaction_per_site_per_second": {"r²SCAN+rVV10": [-6.2, -6.8, -7.3], "rev-vdW-DF2": [-8.1, -8.4, -8.6], "optB88-vdW": [-8.3, -8.6, -8.8], "HSE06-D3(BJ)": [-6.4, -7.0, -7.0], "ωB97M-V": [-6.1, -6.8, -5.5], "spread": [2.2, 1.8, 3.3]}, "other_reactions": [{"equation": "Ru(dmpd)* + H₂ → RuH(dmpd)* + H*, with that H on an atom that held the fragment", "r²SCAN+rVV10": {"top_eV": 0.13, "reaction_energy_eV": -0.13}, "notes_on_the_results": {"doubts": ["At 250 °C its product mostly falls back."]}}]}}, "comparison": {"about": "These are calculated steps on ideal slabs, and no forecast of whether or where a film grows, even where the methods agree. A rule that we built on such steps called 22 of 50 published cases of selective deposition rightly (44%), where always saying “no selectivity” gets 25. What follows comes from the same states as the rates above. The precursor's uptake is how often an empty site gains it for at least a second. Where the bound molecule stays that long, every collision is assumed to count, less any that a calculated saddle before that state turns back. Otherwise it's the collisions times the chance of its likeliest reaction that leaves its central atom there. It has a range where a product can fall back or carry that atom off, or where the whole molecule, if it ignored its neighbours, would fill most sites but leaves within a second, as the further step that uses that state up takes a second or no time. Where r²SCAN+rVV10 has a by-product leave within that second, its calculated exit is the further step, and gives no range.", "log10_of_the_precursor's_uptake_on_H-terminated Si_over_that_on_SiO₂": {"r²SCAN+rVV10": [-4.1, -4.5, -4.7], "rev-vdW-DF2": [-3.4, -3.9, -4.2], "optB88-vdW": ["-9.5 to -3.5", -4.0, -4.3], "HSE06-D3(BJ)": ["-13.2 to -5.6", -5.7, -5.7], "spread": [9.8, 1.8, 1.5]}, "at_250_C": "By r²SCAN+rVV10, on H-terminated Si the precursor is taken up by reacting (Si–H* + Ru(dmpd)₂ → Si–Ru(dmpd)* + Hdmpd, with further changes of bonds (one of its paths)), at about 10^-8 s⁻¹. On H-terminated Si that reaction may have an easier way than the one that is given, so the rate may be too low. On SiO₂ the precursor is taken up by reacting (O–H* + Ru(dmpd)₂ → O–Ru(dmpd)* + Hdmpd), at very roughly 10^-3 s⁻¹. On SiO₂ the top is approximate, so the rate is rough. On SiO₂ that reaction may have an easier way than the one that is given, so the rate may be too low. Its calculated uptake is at least tenfold faster on SiO₂ by all 4 methods."}, "run_times": {"about": "Measured hours of all the calculations that this pair draws on, most of which other records share. A card is a GPU.", "programs": ["dft", "dft", "PET-MAD-S 1.6.0", "dft-python", "simple-dftd3 1.7"], "r²SCAN+rVV10": {"core_hours": 671.27, "card_hours": 0.18}, "rev-vdW-DF2": {"core_hours": 27.35}, "optB88-vdW": {"core_hours": 18.61}, "HSE06-D3(BJ)": {"core_hours": 90.97, "card_hours": 0.07}, "ωB97M-V": {"core_hours": 176.47, "card_hours": 0.17}, "searches, and other runs": {"core_hours": 413.35, "card_hours": 0.28}}}